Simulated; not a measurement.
{"formula": "La2Cu2O5", "space_group": "C2/c", "property": "relaxed structure and formation energy", "method": {"name": "r²SCAN", "program": "dft", "known_error": "On oxides and halides in our tests, it missed measured formation enthalpies by 0.07 eV per atom and volumes by 1% on average. Its competing phases and elements may have used any of our builds. Put on one zero, their energies agreed within 0.13 meV per atom in nine of ten, but about one magnetic run in fifty ended in another state."}, "notes": ["The hull is built from a list of measured and predicted phases of these elements, in the same method. Most of those were relaxed by a learned potential and then loosely by DFT, which in a few left the potential's cell as it was.", "In our tests the cohesive energies of 22 transition metals missed by 0.4 eV per atom on average, and a compound carries its elements' errors in proportion.", "A label such as La1 counts that element's sites, in the structure's order.", "The formation energy is relative to double hcp La, fcc Cu and O₂ molecules.", "A real form can lie above another if it is made at high pressure or temperature. DFT can also misrank two forms, as r²SCAN puts rutile above anatase, and hcp Co above bcc.", "Its gap is called direct or indirect in the zone of the magnetic cell, which is twice as large as the crystal's primitive cell and folds its bands.", "r²SCAN can choose the wrong magnetic order, or give one to a crystal that really has none."], "caution": "Some of these results are doubtful; see the notes after them.", "structure": {"cell": {"a": 13.886, "b": 3.752, "c": 27.433, "beta": 102.6}, "sites": [["La", "8f", 0.1235, 0.2439, 0.4023], ["La", "8f", 0.1371, 0.2768, 0.2683], ["La", "8f", 0.1538, 0.2947, 0.1353], ["Cu", "8f", 0.0069, 0.2288, 0.6806], ["Cu", "8f", 0.0137, 0.2537, 0.5392], ["Cu", "8f", 0.1845, 0.1212, 0.0288], ["O", "4e", 0, 0.7721, 0.25], ["O", "8f", 0.0076, 0.272, 0.1808], ["O", "8f", 0.0119, 0.2415, 0.6098], ["O", "8f", 0.0406, 0.245, 0.035], ["O", "8f", 0.1726, 0.2767, 0.9618], ["O", "8f", 0.1716, 0.1962, 0.8378], ["O", "8f", 0.1874, 0.2095, 0.7084], ["O", "8f", 0.2029, 0.1868, 0.5863]], "relaxed_in": "r²SCAN", "before_relaxation": {"source": "a calculated one from the Materials Project", "space_group": "C2/c", "cell": {"a": 13.942, "b": 3.772, "c": 27.571, "beta": 102.86}, "sites": [["La", "8f", 0.1246, 0.243, 0.4028], ["La", "8f", 0.1385, 0.2683, 0.2686], ["La", "8f", 0.1537, 0.2869, 0.1346], ["Cu", "8f", 0.007, 0.2342, 0.6809], ["Cu", "8f", 0.0125, 0.2573, 0.5398], ["Cu", "8f", 0.1839, 0.1157, 0.0288], ["O", "4e", 0, 0.7666, 0.25], ["O", "8f", 0.0078, 0.2666, 0.181], ["O", "8f", 0.0124, 0.2449, 0.6109], ["O", "8f", 0.0425, 0.2448, 0.0359], ["O", "8f", 0.1704, 0.2729, 0.9609], ["O", "8f", 0.1721, 0.2056, 0.8374], ["O", "8f", 0.1876, 0.22, 0.7089], ["O", "8f", 0.2035, 0.195, 0.5874]]}}, "values": {"formation_energy_eV_per_atom": -2.374, "energy_above_hull_meV_per_atom": 33, "cohesive_energy_eV_per_atom": 5.69, "band_gap_eV": 0.71, "gap_is_direct": false, "least_direct_gap_eV": 0.78, "density_g_per_cm3": 6.93, "volume_Å3_per_atom": 12.92, "magnetic_order": "antiferromagnetic", "kind_of_order_is_decided_in_this_method": true, "net_moment_μB_per_formula_unit": 0.0, "dimensions_of_bonding": 3, "is_polar": false, "nearest_neighbours_Å": {"Cu–O": 1.87, "La–O": 2.38}, "neighbours": {"La1": "9 O at 2.38 to 3.14 Å and 1 Cu at 3.13 Å", "La2": "9 O at 2.38 to 2.72 Å", "La3": "9 O at 2.38 to 2.86 Å and 2 Cu at 3.11 and 3.16 Å", "Cu1": "6 O (4 at 1.87 to 1.96 and 2 at 2.42 to 2.46 Å) [CuO₆ octahedron, uneven bonds, angles 86 to 93°]", "Cu2": "6 O (4 at 1.92 to 2.01 and 2 at 2.58 to 2.68 Å) and 3 Cu (1 at 2.80 and 2 at 2.83 Å)", "Cu3": "4 O at 1.90 to 2.09 Å, 3 Cu (2 at 2.83 and 1 at 3.01 Å) and 1 La at 3.11 Å", "O1, O2 and O3": "2 Cu at 1.87 to 1.96 Å (179 to 180° apart) and 4 La at 2.59 to 2.80 Å", "O4": "4 Cu at 1.92 to 2.09 Å and 2 La at 2.86 and 3.14 Å", "O5": "3 Cu (1 at 1.90, 1 at 1.98 and 1 at 2.58 Å, the nearest two 93° apart) and 2 La at 2.42 and 2.54 Å", "O6 and O7": "5 La at 2.38 to 2.92 Å and 1 Cu at 2.42 to 2.46 Å", "O8": "2 Cu at 1.93 and 2.68 Å and 3 La (1 at 2.38, 1 at 2.44 and 1 at 2.54 Å)"}, "shortest_distances_of_other_pairs_Å": {"La–La": 3.71}, "lowest_mixture_of_other_formulas": [{"formula": "La2CuO4", "space_group": "I4/mmm", "share_of_atoms": 0.778, "formation_energy_eV_per_atom": -2.874, "structure_is_from": "the Materials Project"}, {"formula": "CuO", "space_group": "C2/c", "share_of_atoms": 0.222, "formation_energy_eV_per_atom": -0.771, "structure_is_from": "the Materials Project"}], "energy_above_that_mixture_meV_per_atom": 33}, "measured": ["Measured on La2Cu2O5 (Pbam): volume 12.52 Å³/atom (296 K, diffraction).", "Measured on La2Cu2O5 (Pbam): volume 12.53 Å³/atom (diffraction)."], "notes_on_the_results": {"notes": ["DFT reaches this structure both by itself and after a learned potential has taken the relaxation's first steps. No distortion of lower symmetry was looked for, except any that an order of spins or orbitals brings, so the crystal may be unstable against one.", "Through its 9 O, La1 shares faces with 4 La and 4 Cu, edges with 2 La and 1 Cu, and corners with 5 La and 6 Cu. Through its 9 O, La2 shares faces with 5 La and 4 Cu, edges with 4 La, and corners with 8 La and 1 Cu. Through its 9 O, La3 shares faces with 4 La and 4 Cu, edges with 4 La and 1 Cu, and corners with 5 La and 3 Cu. Through its 6 O, Cu1 shares faces with 8 La, and corners with 2 La and 4 Cu (Cu–O–Cu 179 to 180°). Through its 6 O, Cu2 shares faces with 4 La, edges with 4 Cu, and corners with 3 La and 5 Cu (Cu–O–Cu 115 to 179°). Through its 4 O, Cu3 shares edges with 2 La and 3 Cu, and corners with 5 La and 2 Cu (Cu–O–Cu 115 to 169°).", "Another structure of this formula, a measured one (COD 2005541) in space group Pbam, lies 18 meV per atom below the crystal. That structure has a formation energy of −2.392 eV per atom and 12.4 Å³ per atom, and is listed with 18 atoms in its primitive cell. On its own mesh of k-points, that structure's gap is 0.7 eV in r²SCAN (a full calculation may find another magnetic order, and a gap that differs by about 1 eV).", "The relaxed crystal is itself among the listed phases, one from the Materials Project, and the Materials Project or the COD lists a sample in its space group.", "Without a U, the gap in r²SCAN of a compound with moments on an open d shell can be several times too narrow."]}, "run_times": {"relaxation_and_ground_state": ["The learned potential PET-MAD, first guess at the structure, which DFT may not use (54 atoms): 14 s on 4 vCPUs (Intel Xeon).", "r²SCAN single point, 129 runs: from 18 s (54 atoms, 40 k-points, light settings) to 7.4 min (108 atoms, 60 k-points, spin-polarised) on 16 vCPUs, summing to 4.1 h.", "r²SCAN relaxation, 8 runs (spin-polarised): from 72 s (54 atoms, 27 k-points, 5 steps) to 17 min (108 atoms, 36 k-points, 9 steps) on 16 vCPUs (AMD EPYC), summing to 49 min.", "r²SCAN single point, 14 runs (spin-polarised): from 1.9 min (54 atoms, 40 k-points, light settings) to 14 min (108 atoms, 24 k-points, light settings) on 16 vCPUs (AMD EPYC), summing to 1.7 h.", "r²SCAN single point, 12 runs (spin-polarised, light settings): from 8.5 min (54 atoms, 40 k-points) to 31 min (108 atoms, 24 k-points) on 32 vCPUs, summing to 2.8 h.", "r²SCAN single point, with its SCF unconverged, 9 runs (54 atoms, 40 k-points, spin-polarised, light settings): 6.6 to 25 min each on 16 vCPUs (AMD EPYC), summing to 2.1 h.", "r²SCAN single point (54 atoms, 20 k-points, spin-polarised): 37 s on 16 vCPUs (AMD EPYC).", "r²SCAN relaxation (54 atoms, 60 k-points, spin-polarised, 7 steps): 2.1 min on 16 vCPUs (AMD EPYC).", "r²SCAN single point with band energies, 2 runs (108 atoms, 60 k-points, spin-polarised): 12 min (bands at 81 k-points) and 12 min (bands at 69 k-points) on 16 vCPUs (AMD EPYC).", "Together these used 237 vCPU-hours."]}}